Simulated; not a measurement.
{"formula": "Ge(SO4)2", "space_group": "R3", "property": "electric field gradients and quadrupole couplings", "method": {"name": "r²SCAN", "program": "dft", "known_error": "In our tests on 74 crystals, 83 quadrupole couplings of various elements lay typically 10% from the measured ones, and within 25% four times in five, though small ones can be far off."}, "notes": ["The gradients are for atoms at rest. Vzz is the tensor's principal value of largest size. A coupling is the size of eQVzz/h, for the isotope's tabulated quadrupole moment Q (Stone, IAEA, INDC(NDS)-0833, 2021). A site's number counts its element's sites in the structure's order.", "The remaining notes are on the crystal's structure and ground state.", "The gap in r²SCAN is typically 20 to 30% too narrow, by our tests."], "structure": {"cell": {"a": 7.937, "c": 21.949}, "sites": [["Ge", "3a", 0, 0, 0], ["Ge", "3a", 0, 0, 0.2032], ["Ge", "3a", 0, 0, 0.4934], ["S", "9b", 0.0089, 0.2853, 0.1001], ["S", "9b", 0.0434, 0.6689, 0.2652], ["O", "9b", 0.03, 0.1953, 0.4372], ["O", "9b", 0.0438, 0.8257, 0.5406], ["O", "9b", 0.0696, 0.2168, 0.1552], ["O", "9b", 0.0796, 0.5247, 0.4298], ["O", "9b", 0.0885, 0.2293, 0.0456], ["O", "9b", 0.1736, 0.7309, 0.9149], ["O", "9b", 0.1884, 0.7701, 0.3095], ["O", "9b", 0.197, 0.7471, 0.6156]], "relaxed_in": "r²SCAN", "starting_structure": "a guess, made by putting other elements into another crystal's structure, and relaxing or resizing it with learned potentials"}, "values": {"sites": {"Ge1": {"Vzz_1e21_V_per_m2": 0.188, "asymmetry": 0.0, "isotope": "73Ge", "quadrupole_coupling_size_MHz": 0.89, "highest_NQR_line_MHz": 0.148}, "Ge2": {"Vzz_1e21_V_per_m2": 0.27, "asymmetry": 0.0, "isotope": "73Ge", "quadrupole_coupling_size_MHz": 1.26, "highest_NQR_line_MHz": 0.21}, "Ge3": {"Vzz_1e21_V_per_m2": -1.68, "asymmetry": 0.0, "isotope": "73Ge", "quadrupole_coupling_size_MHz": 7.98, "highest_NQR_line_MHz": 1.33}, "S1": {"Vzz_1e21_V_per_m2": -5.62, "asymmetry": 0.39, "isotope": "33S", "quadrupole_coupling_size_MHz": 9.43, "highest_NQR_line_MHz": 4.83}, "S2": {"Vzz_1e21_V_per_m2": -5.21, "asymmetry": 0.32, "isotope": "33S", "quadrupole_coupling_size_MHz": 8.75, "highest_NQR_line_MHz": 4.45}, "O1": {"Vzz_1e21_V_per_m2": 16.1, "asymmetry": 0.46, "Vzz_axis": "at 16° to its shortest bond (to S)", "isotope": "17O", "quadrupole_coupling_size_MHz": 9.99, "highest_NQR_line_MHz": 2.89}, "O2": {"Vzz_1e21_V_per_m2": 17.6, "asymmetry": 0.17, "Vzz_axis": "towards a neighbouring S", "isotope": "17O", "quadrupole_coupling_size_MHz": 10.9, "highest_NQR_line_MHz": 3.25}, "O3": {"Vzz_1e21_V_per_m2": 16.2, "asymmetry": 0.23, "Vzz_axis": "towards a neighbouring S", "isotope": "17O", "quadrupole_coupling_size_MHz": 10.1, "highest_NQR_line_MHz": 2.98}, "O4": {"Vzz_1e21_V_per_m2": 11.4, "asymmetry": 0.12, "Vzz_axis": "at right angles to c (towards a neighbouring S)", "isotope": "17O", "quadrupole_coupling_size_MHz": 7.05, "highest_NQR_line_MHz": 2.11}, "O5": {"Vzz_1e21_V_per_m2": 16.2, "asymmetry": 0.42, "Vzz_axis": "at 13° to its shortest bond (to S)", "isotope": "17O", "quadrupole_coupling_size_MHz": 10.0, "highest_NQR_line_MHz": 2.91}, "O6": {"Vzz_1e21_V_per_m2": 16.5, "asymmetry": 0.44, "Vzz_axis": "at 12° to its shortest bond (to S)", "isotope": "17O", "quadrupole_coupling_size_MHz": 10.2, "highest_NQR_line_MHz": 2.96}, "O7": {"Vzz_1e21_V_per_m2": 11.7, "asymmetry": 0.17, "Vzz_axis": "towards a neighbouring S", "isotope": "17O", "quadrupole_coupling_size_MHz": 7.24, "highest_NQR_line_MHz": 2.16}, "O8": {"Vzz_1e21_V_per_m2": 17.2, "asymmetry": 0.27, "Vzz_axis": "towards a neighbouring S", "isotope": "17O", "quadrupole_coupling_size_MHz": 10.7, "highest_NQR_line_MHz": 3.16}}}, "ground_state": {"method": "r²SCAN", "program": "dft", "energy_above_hull_meV_per_atom": 24, "magnetic_order": "none"}, "notes_on_the_results": {"notes": ["By Löwdin's projections, O2's p orbital along the axis of Vzz holds 1.40 electrons, and the two across it 1.81 each on average; O6's p orbital along the axis of Vzz holds 1.40 electrons, and the two across it 1.80 each on average; O8's p orbital along the axis of Vzz holds 1.40 electrons, and the two across it 1.81 each on average. These counts move charge from anions to cations, so they compare only between sites with like neighbours, and to about 0.03 electron. In our tests such counts followed large changes of a gradient, but not always those of about 10%.", "The remaining notes are on the crystal's structure and ground state.", "The crystal lies 24 meV per atom above another structure of this formula, one from our own calculations in space group P-3, whose strongest bonds, judged by their lengths, form layers."]}, "run_times": {"this_property": ["r²SCAN single point with electric field gradients (33 atoms, 100 k-points): 14 s on 16 vCPUs (AMD EPYC).", "r²SCAN single point (33 atoms, 100 k-points): 20 s on 16 vCPUs (AMD EPYC).", "Together these used 9.1 vCPU-minutes."]}}